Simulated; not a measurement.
{"formula": "LaHfPd2", "space_group": "P4/mmm", "property": "plasma frequency and Fermi velocity", "method": {"name": "r²SCAN", "program": "The DFT code and BoltzTraP2 26.3.1", "known_error": "In our tests on 28 metals, its plasma frequencies missed the measured ones by 13% in the median and were mostly too high, most of all in the magnets Fe and FeSn, at 1.7 and 2.6 times the measured."}, "notes": ["BoltzTraP2 interpolated the bands from 550 irreducible k-points. The sums over the Fermi surface are at 300 K, without spin–orbit coupling. The plasma frequency is Drude's, unscreened. All electrons are taken to have one mean free path λ, which isn't calculated. Correlations that make electrons heavier are left out."], "structure": {"cell": {"a": 3.35, "c": 7.548}, "sites": [["La", "1a", 0, 0, 0], ["Hf", "1b", 0, 0, 0.5], ["Pd", "2h", 0.5, 0.5, 0.3043]], "relaxed_in": "r²SCAN", "starting_structure": "a calculated one from the Alexandria database"}, "values": {"plasma_frequency_eV": 4.9, "rms_fermi_velocity_1e5_m_per_s": 5.12, "resistivity_times_mean_free_path_1e-16_ohm_m2": 11.4, "lowest_plasma_frequency_eV": 3.69, "highest_plasma_frequency_eV": 5.41, "resistivity_times_mean_free_path_along_best_axis_1e-16_ohm_m2": 9.72, "resistivity_times_mean_free_path_along_worst_axis_1e-16_ohm_m2": 17.7}, "ground_state": {"method": "r²SCAN", "program": "dft", "energy_above_hull_meV_per_atom": 65, "magnetic_order": "none"}, "notes_on_the_results": {"notes": ["The plasma frequency is 5.41 eV in the ab plane and 3.69 along c, with a root mean square of 4.90. On their own k-mesh, these sums have 0.74 states per eV and atom at the Fermi level.", "The resistivity times λ is 9.72 × 10⁻¹⁶ Ω m² in the ab plane and 17.7 along c, with a harmonic mean of 11.4."]}, "run_times": {"this_property": ["r²SCAN single point with band energies, 5 runs (4 atoms, 576 k-points): from 10 s (bands at 93 k-points) to 20 s (bands at 550 k-points) on 4 vCPUs (AMD EPYC), summing to 83 s.", "BoltzTraP2, band interpolation and Boltzmann transport, 3 runs (4 atoms, 4 bands): from 11 s (93 irreducible k-points) to 11 s (550 irreducible k-points) on 4 vCPUs (AMD EPYC), summing to 33 s.", "Together these used 7.7 vCPU-minutes."]}}